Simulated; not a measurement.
{"fragment": "CH4", "formula": "CH4", "covered_by": "CH3*, 8 in the cell, or 7.8 a nm²", "face": "Ir(111)", "about": "Part of a network of reactions for the thermal atomic layer deposition of Ir on itself. The slab was cut from the crystal at rev-vdW-DF2's lattice (a = 3.859 Å), and is 11.1 Å thick, with its lowest 67% of atoms held. In rev-vdW-DF2's tests of this slab with Cl, CO and an adatom, a finer k-mesh than the energies' moved an energy of adsorption by up to 0.02 eV (1.0%), a wider cell (where the site was the same) by 0.05 eV (2.3%), and more held layers by 0.06 eV (2.9%), where the percentages are of those energies' mean size.", "method": "Plane-wave PAW DFT in our DFT code. rev-vdW-DF2 made the structures and vibrations, from starts that learned potentials proposed, and r²SCAN+rVV10, optB88-vdW and RPBE are single points on those structures. optB88-vdW is close kin to rev-vdW-DF2, so their agreement shows little. RPBE has no dispersion, so it binds large fragments too weakly, to the slab and to each other. A star marks what is adsorbed. Energies are electronic, with no zero-point energy unless they say so. PET-MAD ran with D3 dispersion. The slab is Ir96, with its lowest 64 atoms held, in a cell of 1.03 nm² by 30 Å, with a dipole correction. Its k-mesh is 2×2 shifted for structures and 3×3 shifted for energies, which are extrapolated from a Gaussian smearing of 0.2 eV. Each energy had a search for lower electronic states. rev-vdW-DF2's also tested for a magnet, and the other methods have spin only where it found one. In a bond or a structure the slab's atoms are marked (s) and the layer's (l), and z is from the slab's highest atom under the layer alone. Atoms count as bonded within 1.22 times the sum of their covalent radii plus 0.1 Å, and hollows of different stacking aren't told apart. Wavenumbers are with the slab held still, so by the reduced mass the stretch of a bond to one of its atoms is too low, by up to about half where that atom is much the lighter. The layer is held still too, so the stretch of a heavy atom's bond to one of its light atoms can be several times too low. The layer's copies are spectators, and whatever the equation names is added to them. Every structure has that same count, which stay whole on the slab but are arranged anew, and its energy is taken against the layer alone, as its own search arranged it, which needn't be the lowest way. What is added can squeeze the spectators into the rest of a small cell, which can cost more than on a wide face at this coverage. Only a metal atom that is added, bare or in a complex, may bond to spectators, and not if one of its ligands is their like. Any other bond to one counts as another species, and so as another step. Whether such a layer would form, or last at a process's temperature, isn't tested here.", "the_layer_alone_in_rev-vdW-DF2": {"copies_by_their_bonds": {"C to 1 Ir": 8}}, "known_errors": ["Against 9 binding energies of H, O and small molecules on Ru, Rh and Ir, derived from measurements, the mean absolute error was 0.33 eV (29% of the mean size) in rev-vdW-DF2, 0.49 (43%) in r²SCAN+rVV10, 0.33 (29%) in optB88-vdW and 0.29 (25%) in RPBE. In rev-vdW-DF2, all of them were too strong. RPBE's error is mostly that of NH₃ and two alkanes, which it binds too weakly or not at all. In rev-vdW-DF2, 7 differences between them of over 0.2 eV (0.61 on average) were 25% off, and 100% had the right sign. So rev-vdW-DF2 missed our pass mark (0.2 eV and 25%, with differences under 50% off and 85% right in sign). Trends between faces are barely tested. No measured case had a halogen, a precursor or a large ligand, or was on Mo or a compound.", "That check is of clean faces. Among spectators only two values were checked, water's binding among O on Ru and CO's barrier to burning among O on Rh (with 0.44 of a layer, against the measured 0.5), and the mean absolute error was 0.18 eV (20% of the mean size) in rev-vdW-DF2, 0.33 (37%) in r²SCAN+rVV10, 0.18 (21%) in optB88-vdW and 0.27 (30%) in RPBE. These are too few for a pass.", "A lower arrangement may exist. A fragment that is no step's reactant has seldom had such a start.", "Of 161 random states and tops on covered faces, a search twice as long from another seed found one lower by over 0.1 eV for 29 (18%), by 1.12 eV at most, and only a higher one for 25. It found one for 1 of the 2 that had none.", "In 14 random cases with no spin in the narrower cells, VASP's r²SCAN+rVV10 gave the saddles' heights over their two ends within 0.008 eV of this program's on average (1.0% of their mean size), and 0.04 eV at worst."], "search": "The learned potential PET-MAD relaxed 72 starts, and then 32 changes to the lowest. Another learned potential relaxed the lowest again. DFT relaxed 2 of the proposed structures.", "reaction": "CH4(g) → CH4*", "its_energy_eV": {"covered": {"rev-vdW-DF2": -0.12, "r²SCAN+rVV10": -0.13, "optB88-vdW": -0.16, "RPBE": 0.04, "range": "0.20 eV, 178% of their mean size (0.04 eV without RPBE)", "signs": "differ, but only by RPBE's"}, "clean": {"rev-vdW-DF2": -0.14, "r²SCAN+rVV10": -0.19, "optB88-vdW": -0.18, "RPBE": 0.09}}, "rise_from_the_clean_face_eV": {"rev-vdW-DF2": 0.02, "r²SCAN+rVV10": 0.05, "optB88-vdW": 0.01, "RPBE": -0.05, "range": "0.10 eV, of values near zero (0.04 eV without RPBE)", "signs": "differ, but only by RPBE's"}, "in_rev-vdW-DF2": {"bonded": "it lies clear of the slab", "bonded_on_the_clean_face": "no bond to the slab", "bonds_to_the_slab_Å": "none, and the nearest contact is 4.97 Å", "own_bonds_Å": {"C1–H2": 1.1, "C1–H3": 1.1, "C1–H4": 1.1, "C1–H5": 1.1}, "bader_charge_e": -0.0, "bader_charges_e": {"C1": -0.0, "H2": 0.0, "H3": -0.0, "H4": -0.0, "H5": 0.0}, "work_function_eV": {"the_layer_alone": 4.86, "with_it": 4.85}, "wavenumbers_cm-1": "30 43 61 70 80 105 1290 1291 1293 1508 1509 2951 3053 3055 3060", "to_the_nearest_spectators_Å": ["H5–H(l) 2.67", "H3–H(l) 2.68", "H3–H(l) 2.81"], "structure_Å": "C1 0.00 0.00 5.27; H2 0.15 0.03 6.35; H3 -0.60 0.86 4.96; H4 0.97 0.03 4.76; H5 -0.53 -0.92 5.00; H(l) -0.20 -1.41 2.39; H(l) -0.19 1.53 2.39; H(l) -1.88 0.05 2.59"}, "run_times": ["a search for a fragment's layers with the learned potential PET-MAD (152 atoms): 4,405 s on 16 vCPUs (AMD EPYC).", "anneals by molecular dynamics, and relaxations with a learned potential, and not DFT (128 atoms): 128 s on one shared H100.", "relaxations with a learned potential, and not DFT, 2 runs (128 to 133 atoms): 1 s each on one shared H100.", "rev-vdW-DF2 relaxation of a slab in our DFT code, 6 runs (128 to 133 atoms): 72 to 305 s each on 16 vCPUs (AMD EPYC, Intel Xeon).", "rev-vdW-DF2 single point on a slab in our DFT code, with a search for lower electronic states, 4 runs (128 to 133 atoms): 64 to 898 s each on 16 vCPUs (AMD EPYC, Intel Xeon).", "a search for a fragment's poses with the learned potential PET-MAD (101 atoms): 83 s on 16 vCPUs (AMD EPYC).", "a search for a fragment's poses among spectators with the learned potential PET-MAD (133 atoms): 396 s on 16 vCPUs (Intel Xeon).", "r²SCAN+rVV10 single point on a slab in our DFT code, with a search for lower electronic states, 2 runs (128 to 133 atoms): 323 to 324 s each on 16 vCPUs (AMD EPYC).", "optB88-vdW single point on a slab in our DFT code, with a search for lower electronic states, 2 runs (128 to 133 atoms): 101 to 202 s each on 16 vCPUs (Intel Xeon).", "RPBE single point on a slab in our DFT code, with a search for lower electronic states, 2 runs (128 to 133 atoms): 74 to 120 s each on 16 vCPUs (AMD EPYC, Intel Xeon).", "rev-vdW-DF2 force constants of an adsorbate by finite differences in our DFT code (133 atoms): 2,493 s on 16 vCPUs (Intel Xeon)."]}